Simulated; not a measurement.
{"formula": "CH5B9Br5Cs", "space_group": "P4/nmm", "property": "spin–orbit splittings at the band edges", "method": {"name": "r²SCAN with spin–orbit coupling", "program": "dft", "known_error": "In our tests on 11 semiconductors with no atom heavier than tellurium, r²SCAN's split-off energies were typically 5% under the measured ones (in Carrier and Wei, arXiv:cond-mat/0403409), while its gaps are usually too narrow, and its spin splittings have had only one test against measurement (Sakano et al., arXiv:1205.3005)."}, "notes": ["The bands, and so the gap, were made self-consistent with spin–orbit coupling, with no atom moved.", "The crystal has an inversion, which with time reversal keeps every level twofold, so no band's spins are split.", "The remaining notes are on the crystal's structure and ground state.", "The gap in r²SCAN+rVV10 is typically 20 to 30% too narrow, by our tests."], "values": {"r²SCAN_gap_without_the_coupling_eV": 3.8, "r²SCAN_gap_with_the_coupling_eV": 3.79, "valence_top_at": "M", "conduction_bottom_at": "Z", "valence_spin_splitting_meV": 0, "valence_spin_splitting_coefficient_α_eV_Å": 0, "conduction_spin_splitting_meV": 0, "conduction_spin_splitting_coefficient_α_eV_Å": 0}, "structure": {"origin_choice": 2, "cell": {"a": 8.376, "c": 10.393}, "sites": [["Cs", "2a", 0.75, 0.25, 0], ["B", "2c", 0.25, 0.25, 0.1943], ["B", "8i", 0.25, 0.0943, 0.4428], ["B", "8j", 0.1407, 0.1407, 0.2979], ["C", "2c", 0.25, 0.25, 0.5313], ["H", "2c", 0.25, 0.25, 0.6348], ["H", "8i", 0.25, 0.5356, 0.4875], ["Br", "2c", 0.25, 0.25, 0.0078], ["Br", "8j", 0.0134, 0.0134, 0.773]], "relaxed_in": "r²SCAN+rVV10", "starting_structure": "a measured one from the Crystallography Open Database"}, "ground_state": {"method": "r²SCAN+rVV10", "program": "dft", "energy_above_hull_meV_per_atom": 52, "magnetic_order": "none"}, "notes_on_the_results": {"notes": ["Without the coupling, neither edge is a threefold level that lies clear of the other bands, so no split-off energy is given."]}, "run_times": {"this_property": ["r²SCAN single point (42 atoms, 3×3×3 k-mesh): 16 s on 4 vCPUs (AMD EPYC).", "r²SCAN single point (42 atoms, 64 k-points): 14 s on 16 vCPUs (AMD EPYC).", "r²SCAN single point with band energies, 2 runs (42 atoms, 3×3×3 k-mesh): 11 s (bands at 11 k-points) and 14 s (bands at 26 k-points) on 16 vCPUs (AMD EPYC).", "r²SCAN+SOC single point with band energies (42 atoms, 3×3×3 k-mesh, with a search for the band edges over many further k-points): 23 s on 16 vCPUs (AMD EPYC).", "Together these used 18 vCPU-minutes."]}}